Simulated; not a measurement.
{"step": "cyclo[CCHCH(O)CHCH]* + O* → cyclo[CCCH(O)CHCH]* + OH*", "face": "Ir(211)", "about": "Part of a network of reactions for the thermal atomic layer deposition of Ir on itself. The slab was cut from the crystal at rev-vdW-DF2's lattice (a = 3.859 Å), and is 8.5 Å thick, with its lowest 50% of atoms held. It has (111) terraces three atoms wide, between (100) steps. In rev-vdW-DF2's tests of this slab with Cl, CO and an adatom, a finer k-mesh than the energies' moved an energy of adsorption by up to 0.008 eV (0.4%), a wider cell (where the site was the same) by 0.009 eV (0.5%), and more held layers by 0.02 eV (1.2%), where the percentages are of those energies' mean size.", "method": "Plane-wave PAW DFT in our DFT code. rev-vdW-DF2 made the structures and vibrations, from starts that learned potentials proposed, and r²SCAN+rVV10, optB88-vdW and RPBE are single points on those structures. optB88-vdW is close kin to rev-vdW-DF2, so their agreement shows little, and RPBE has no dispersion, so it binds large fragments too weakly. A star marks what is adsorbed. Each fragment is alone in its cell on a clean face, where a film that grows is crowded and rough. Energies are electronic, with no zero-point energy unless they say so. The slab is Ir72, with its lowest 36 atoms held, in a cell of 1.09 nm² by 25 Å, with a dipole correction. Its k-mesh is 2×2 shifted for structures and 3×3 shifted for energies, which are extrapolated from a Gaussian smearing of 0.2 eV. Each energy had a search for lower electronic states. rev-vdW-DF2's also tested for a magnet, and the other methods have spin only where it found one. Wavenumbers are with the slab held still, so by the reduced mass the stretch of a bond to one of its atoms is too low, by up to about half where that atom is much the lighter. Reactants and products are each at their lowest found, and apart, from runs that aren't among those timed here. Atoms count as bonded within 1.22 times the sum of their covalent radii plus 0.1 Å, and hollows of different stacking aren't told apart.", "search": "The learned potential PET-MAD began 18 scans and 40 guesses with the bonds half made, and refined the lowest, which it also tried at 24 other places. Another learned potential climbed from 32 copies of the lowest tops. DFT tried 2 of the lowest paths, and a lower one may exist. Moves between sites and conformers are taken to be faster than the step. One calculator jumped between all these structures, which is the likely cause of any warning on its trajectory's energy.", "known_errors": ["Against 15 barriers of small molecules on Ru, Rh, Ir and NiAl, derived from measurements (three are those of functionals that match molecular beams, one of them RPBE), the mean absolute error was 0.41 eV (46% of the mean size) in rev-vdW-DF2, 0.50 (55%) in r²SCAN+rVV10, 0.35 (39%) in optB88-vdW and 0.16 (18%) in RPBE. On average rev-vdW-DF2 put the 7 from the gas 0.56 eV (77%) too low, the 5 splittings on the surface 0.29 eV (31%) too low and the 3 recombinations 0.28 eV (22%) too high. In rev-vdW-DF2, 29 differences between them of over 0.2 eV (0.87 on average) were 58% off, and 86% had the right sign. So rev-vdW-DF2 missed our pass mark (0.2 eV and 25%, with differences under 50% off and 85% right in sign). RPBE met it. Trends between faces are barely tested. No measured case had a halogen, a precursor or a large ligand, or was on Mo or a silicide.", "A random 162 steps were searched again on PET-MAD alone, about three times as hard and from another seed. In rev-vdW-DF2 its top was over 0.1 eV lower (about 14% of a typical barrier) in 24, and that much higher in 11. Only 10 of the lower ones were converged saddles that lead to the products, and those were at most 0.5 eV lower.", "As a test of the program alone, VASP made r²SCAN+rVV10 single points on the same structures for 1099 steps of smaller fragments without spin. Its barriers differed from our DFT code's by a mean 0.004 eV (0.6% of their mean size), and by at most 0.03."], "outcome": "The top is a saddle that was converged on DFT's forces, with a negative curvature along its mode. DFT relaxations from its two sides gave the structures before and after it. Those could stop at 0.05 eV/Å, so either may be a shelf and no true minimum.", "top_above_the_reactants_eV": {"rev-vdW-DF2": 1.49, "r²SCAN+rVV10": 1.47, "optB88-vdW": 1.6, "RPBE": 1.96, "range": "0.49 eV, 30% of their mean size (0.13 eV without RPBE)"}, "reaction_energy_eV": {"rev-vdW-DF2": 0.01, "r²SCAN+rVV10": -0.15, "optB88-vdW": 0.12, "RPBE": 0.3, "range": "0.45 eV, 310% of their mean size (0.27 eV without RPBE)", "signs": "differ"}, "rates": {"about": "By transition-state theory, at kT/h over the highest in free energy of the top and the two sides, with no tunnelling, diffusion or count of equivalent paths. Where two fragments meet, a constant is per site, and is to be multiplied by both coverages. The adsorbate's atoms vibrate harmonically on a rigid slab, with imaginary modes and those under 50 cm⁻¹ raised to that, which understates the entropy of what is loosely bound.", "°C": [200, 300, 400], "forward": {"rev-vdW-DF2_zero_point_change_to_the_top_eV": -0.16, "rev-vdW-DF2_prefactor_over_the_top_at_300_°C_per_s": "8.5e+12", "log10_rate_constant_per_s": {"rev-vdW-DF2": [-1.3, 1.2, 3.0], "r²SCAN+rVV10": [-1.2, 1.3, 3.1], "optB88-vdW": [-2.5, 0.2, 2.2], "RPBE": [-6.4, -3.0, -0.5], "range": [5.2, 4.3, 3.6], "range_without_RPBE": [1.3, 1.1, 0.9]}}, "backward": {"rev-vdW-DF2_zero_point_change_to_the_top_eV": -0.14, "rev-vdW-DF2_prefactor_over_the_top_at_300_°C_per_s": "3.0e+12", "log10_rate_constant_per_s": {"rev-vdW-DF2": [-1.8, 0.7, 2.5], "r²SCAN+rVV10": [-3.3, -0.5, 1.4], "optB88-vdW": [-1.8, 0.7, 2.5], "RPBE": [-3.7, -0.9, 1.1], "range": [1.9, 1.6, 1.4], "range_without_RPBE": [1.5, 1.2, 1.1]}}}, "in_rev-vdW-DF2": {"apart": {"cyclo[CCHCH(O)CHCH]*": "O to 1 Ir; C to 1 Ir (×3); C to 2 Ir", "O*": "O to 2 Ir", "OH*": "O to 2 Ir", "cyclo[CCCH(O)CHCH]*": "O to 1 Ir; C to 2 Ir (×2); C to 1 Ir (×2)"}, "along_the_path": {"before": {"eV_against_the_top_on_the_structures_mesh": -1.34, "parting_C4–H5_Å": 1.1, "forming_H5–O11_Å": 2.79, "bonded": "O to 2 Ir (×2); C to 1 Ir (×3); C to 2 Ir"}, "top": {"eV_against_the_top_on_the_structures_mesh": 0.0, "parting_C4–H5_Å": 1.47, "forming_H5–O11_Å": 1.26, "bonded": "O to 2 Ir (×2); C to 1 Ir (×3); C to 2 Ir"}, "after": {"eV_against_the_top_on_the_structures_mesh": -1.34, "parting_C4–H5_Å": 3.51, "forming_H5–O11_Å": 0.98, "bonded": "O to 1 Ir; C to 2 Ir (×2); C to 1 Ir (×2); O to 2 Ir"}}, "at_the_top": {"bonds_to_the_slab_Å": {"O1–Ir(s)": [2.09, 2.17], "C4–Ir(s)": [2.06], "C6–Ir(s)": [2.06, 2.28], "C7–Ir(s)": [2.25], "C9–Ir(s)": [2.16], "O11–Ir(s)": [2.02, 2.08]}, "own_bonds_Å": {"O1–C2": 1.45, "C2–C4": 1.53, "C4–C6": 1.45, "C6–C7": 1.49, "C2–C9": 1.54, "C7–C9": 1.45}, "bader_charge_e": -1.39, "bader_charges_e": {"O1": -0.9, "C2": 0.45, "C4": -0.28, "C6": -0.21, "C7": -0.09, "C9": -0.11, "O11": -0.85}, "work_function_eV": {"clean": 5.53, "with_it": 5.04}, "d_band_centre_of_the_bonded_atoms_when_clean_eV": -2.08, "largest_move_of_a_slab_atom_Å": 0.19, "wavenumbers_cm-1": "1696i 174 209 261 286 314 339 352 377 409 488 510 544 608 734 757 787 852 889 924 951 1001 1035 1133 1147 1178 1226 1236 1292 1306 2916 3024 3053", "structure_Å": "O1 0.00 0.00 0.79; C2 1.15 -0.34 1.61; H3 0.95 0.15 2.58; C4 2.47 0.13 0.99; H5 3.15 1.33 1.49; C6 3.25 -1.05 0.67; C7 2.66 -2.23 1.37; H8 3.29 -2.99 1.84; C9 1.34 -1.85 1.83; H10 0.89 -2.30 2.72; O11 3.84 2.39 1.53; Ir(s) 0.27 0.34 -1.34; Ir(s) -1.22 -1.52 0.03; Ir(s) 2.70 1.16 -0.78; Ir(s) 2.40 -1.44 -1.40; Ir(s) 4.84 -0.64 -0.58; Ir(s) 1.02 -3.14 0.13; Ir(s) 5.17 1.98 0.06; Ir(s) 3.02 3.65 0.10"}}, "run_times": ["a search for a fragment's poses with the learned potential PET-MAD (82 atoms): 557 s on 16 vCPUs (Intel Xeon).", "a search for a step's saddles with the learned potential PET-MAD (83 atoms): 409 s on 16 vCPUs (AMD EPYC).", "rev-vdW-DF2 search for a saddle and its ends in our DFT code, with the learned potential PET-MAD choosing the steps (83 atoms): 826 s on 16 vCPUs (AMD EPYC).", "rev-vdW-DF2 relaxation of a slab in our DFT code (72 atoms): 37 s on 16 vCPUs (AMD EPYC).", "rev-vdW-DF2 single point on a slab in our DFT code, with a search for lower electronic states, 3 runs (72 to 83 atoms): 23 to 836 s each on 16 vCPUs (AMD EPYC, Intel Xeon).", "r²SCAN+rVV10 single point on a slab in our DFT code, with a search for lower electronic states, 2 runs (72 to 83 atoms): 120 to 185 s each on 16 vCPUs (AMD EPYC).", "optB88-vdW single point on a slab in our DFT code, with a search for lower electronic states, 2 runs (72 to 83 atoms): 48 to 129 s each on 16 vCPUs (AMD EPYC, Intel Xeon).", "RPBE single point on a slab in our DFT code, with a search for lower electronic states, 2 runs (72 to 83 atoms): 37 to 40 s each on 16 vCPUs (AMD EPYC).", "searches for saddles and their ends with a learned potential, and not DFT (83 atoms): 25 s on one shared H100.", "rev-vdW-DF2 force constants of an adsorbate by finite differences in our DFT code, 2 runs (83 atoms): 498 to 1,630 s each on 16 vCPUs (AMD EPYC, Intel Xeon)."]}